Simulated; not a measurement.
{"title": "H₂ breaking the last Si–N back bond of (*N)SiF₃, on β-Si₃N₄(0001) with 6.0 NH₂ and 6.0 NH per nm² (after 2 HF)", "sort": "cleavage of the last back bond", "process": "chemical etching, by neutral molecules or atoms in a vacuum, with no ions, light or solvent", "equation": "(*N)SiF₃ + H₂(g) → *NH + SiHF₃(g)", "notation": "A star marks an atom that is bound to the rest of the solid, a dot a dangling bond, and (g) one molecule or atom in the gas.", "surface": "β-Si₃N₄(0001) with 6.0 NH₂ and 6.0 NH per nm². On the reacting Si atom, F took the place of NH₂. The surface had already been through (*N)₂(*NH)SiF + HF(g) → (*N)₂SiF₂···*NH₂. Then came (*N)₂SiF₂ + HF(g) → (*N)SiF₃ + *NH. Each earlier step gave the lowest such product that a search found, whatever its barrier. In the form from which the energies count, the reacting atom also has a dative bond (Si85–N148), which the step's equation leaves out.", "molecules": ["H₂, hydrogen"], "series": [{"series": "A molecule breaks one of a surface atom's bonds (the proton's relay: none; the surface: β-Si₃N₄(0001) with 6.0 NH₂ and 6.0 NH per nm²; the site: 1; the bond: to *N (a back bond); the atom's end groups: F₃; the atom's bonds to the solid: 1; the earlier steps: 2 × HF)", "what_changes": "the etchant", "here": "H₂"}, {"series": "A molecule breaks one of a surface atom's bonds (the etchant: H₂; the proton's relay: none; the atom's end groups: F₃; the atom's bonds to the solid: 1; the earlier steps: 2 × HF; the kind of bond: one to the solid)", "what_changes": "the surface and its site", "here": "β-Si₃N₄(0001) with 6.0 NH₂ and 6.0 NH per nm²; site 1; (*N)SiF₃; bond to *N (a back bond)"}, {"series": "A molecule breaks one of a surface atom's bonds (the etchant: H₂; the proton's relay: none; the surface: β-Si₃N₄(0001) with 6.0 NH₂ and 6.0 NH per nm²; the site: 1; the atom's end groups at first: F; the kind of bond: one to the solid; the earlier steps' gas: HF)", "what_changes": "the number of earlier steps on that atom", "here": "2, (*N)SiF₃, bond to *N (a back bond)"}], "method": {"slab": "The slab was cut from the bulk crystal, with five atomic planes. Its lowest layers are held at the bulk's places, and their cut bonds are capped with H. Its top was annealed with the learned potential PET-MAD-S 1.6, and r²SCAN+rVV10 then chose among several forms. For this record DFT relaxed all but the 60 held atoms of the slab's 161 (Si₄₅N₆₈H₄₅F₃), in a periodic cell of 13.16 by 13.16 Å at 120° (1.50 nm²) that is 25 Å high. The cell's sides and the held atoms' places were set beforehand, with our DFT code, another plane-wave PAW code.", "dft": "Plane-wave PAW DFT in VASP 6.6.1, with a cutoff of 500 eV, the Γ point alone, Gaussian smearing of 0.01 eV and a dipole correction. Each gas is one molecule in a box, at the same cutoff. The PAW datasets are VASP's F_GW_new, H_GW, N_GW_new and Si, whose projectors are applied in real space on slabs. Structures were converged on r²SCAN+rVV10's own forces, to 0.03 eV/Å unless a doubt says otherwise, by our optimiser, in which a learned potential only chooses the next point. Each energy is then a single point from a fresh start, with its total moment held at a whole number. Where a closed shell on a slab had orbitals that polarise easily, or a narrow gap, a start with opposed moments was tried too, and a triplet if that won, if the gap was narrow or, in r²SCAN+rVV10, if one atom had filled and empty levels close together. A molecule with a small gap was tried at other total moments. Other methods began from r²SCAN+rVV10's moments, and on a slab kept an open shell's total. The lowest state is given, and that search can miss a lower one. The values in HSE06-D3(BJ), rev-vdW-DF2 and RPBE are such single points on r²SCAN+rVV10's structures, and not those methods' own minima or saddles. RPBE has no dispersion term, so can put a state that dispersion binds, as it does a large adsorbed molecule, far too high. Short launches in RPBE start each run, seed its spins, and print the charges of r²SCAN+rVV10's orbitals, which they then hold still. Their energies and forces, of which VASP can warn, aren't used. HSE06's exact exchange is on VASP's coarser grid (PRECFOCK = Fast), which by an estimate puts about 1% of such cases off by 0.02 to 0.05 eV, or over 10% of a small value.", "search": "Paths were searched with the potential PET-MAD (PET-MAD-S 1.6, learned from r²SCAN without spin), with D3(BJ) added. From 1 choice of reacting atoms it relaxed 179 poses with the bonds half made, tried to climb from 26 of them to saddles, and drove the bonds from 16 other starts, and found 37 paths, repeats included. 5 of the lowest paths were then tried in DFT. The record gives one that runs downhill from the gas if there is one, and otherwise the lowest, preferring those without side reactions. Each saddle has a negative curvature in DFT, and was followed down on both sides. A lower path, or another reaction altogether, may exist. Any barrier between the gas and the path's start wasn't searched for in DFT. Beside those counts, a second search from 40 new starts, with another learned potential, offered DFT two further paths. The path that is given came from it. The lowest product was also sought by a second search, from new starts.", "clusters": "A value “on a cluster” is the slab's in HSE06-D3(BJ), plus the named method's less HSE06-D3(BJ)'s on H9F3N2Si3, which is cut from each structure around the reacting atoms, with H on its 5 cut bonds. A gas is its own cluster. Those runs are PySCF's, all-electron and scalar-relativistic (X2C), with density fitting and no counterpoise correction. The functionals are in x2c-TZVPPall with added diffuse functions, and the VV10 and rVV10 terms are evaluated on densities that were converged without them. CCSD(T) is on restricted Hartree–Fock orbitals in x2c-TZVPPall, with a frozen core, and without the empty natural orbitals that MP2 and HSE06 hardly fill. MP2 adds those orbitals and the step to x2c-QZVPPall with diffuse functions, without extrapolating. Whatever the cluster leaves out, such as most of a molecule's binding by dispersion, stays the hybrid's. As a test of the cut, the change from r²SCAN+rVV10 to HSE06-D3(BJ) in the barrier differs by 0.00 eV between cluster and slab, or 0% of that value. In six steps of deposition, ωB97M-V's values on a cluster lay a mean 0.07 eV (6%) from its values on the whole slab in our DFT code, mostly binding more, and 0.19 eV (25%) for one adsorption.", "zero_point_terms": "They are harmonic, from the vibrations of 9 atoms at and around the reacting bonds, with all the others held. DFT's are from central differences of 0.03 Å, which soften the turning of an X–H, so that a free H₂'s or HF's reads up to about 200i cm⁻¹. "}, "known_errors": ["Where 17 saddles from the same search were set against experiments, mostly for small molecules on silicon and metals, r²SCAN+rVV10's energy from the gas was off by 0.38 eV on average (70% of their mean size), and too low in 16. Against seven measured activation energies of eliminations from silanes, halodisilanes and germanes in the gas, r²SCAN+rVV10 with zero-point terms was off by 0.18 eV on average (8%), and missed our mark on the changes between like reactions (0.28 eV off, or about 100% of their mean size). On those molecules ωB97M-V (7%) and CCSD(T) (5%) met our marks. The highest step of one atom's removal didn't predict the measured activation energies of eight whole etches of Si and SiO₂, and missed our mark. Three of those, all by halogens or their atoms, had a stage for which no path to a stable product was found, and the other five were off by 0.8 eV on average (about 80%). These checks, and any counts of repeated searches, are from calculations in our DFT code, another code. The quickest 26 of 28 steps that were searched afresh in both codes had the same sort of outcome, though in one a search found only a part of the path. Their r²SCAN+rVV10 barriers and other energies differed by a mean 0.018 eV (under 2%), and by at most 0.05 eV but for two reaction energies (0.13 and 0.28 eV), whose searches probably found different products. The other 2 weren't compared.", "In a random 44 steps with a whole barrier, a harder search from another seed moved that by a mean 0.04 eV (3%), and lowered no highest saddle by over 0.05 eV, but in two it found only a barrier 0.3 or 0.5 eV (5 or 48%) higher. Of eight with a partial or stray path, it lowered one by 1.05 eV (75% of those barriers' mean). Of 11 with no barrier, it gave a saddle in one. ", "Energies are electronic ones, extrapolated to no smearing, with no zero-point, thermal or entropy terms and no spin–orbit coupling. They hold for this slab and coverage, and the slab's size wasn't varied for this case.", "A surface that earlier steps prepared may not be in its lowest form. "], "doubts": ["The crystal's own narrow channels run straight through the slab, to its held back."], "reacting_bonds": {"mechanism_searched": "The reacting Si atom gains H, and the N atom from which it parts gains H.", "site_and_mechanism": "directly", "bonds_to_form": ["Si85–H162", "N94–H163"], "bonds_to_break": ["H162–H163", "Si85–N94"]}, "outcome": "One saddle was found on the path.", "values": [{"quantity": "barrier", "definition": "The energy of the saddle less that of the path's start.", "eV": {"r²SCAN+rVV10": 1.85, "CCSD(T) on a cluster": 2.1, "HSE06-D3(BJ)": 1.87, "rev-vdW-DF2": 1.85, "RPBE": 1.91, "ωB97M-V on a cluster": 2.05}, "agreement": "The slab's 3 methods with dispersion span 0.02 eV, or 1% of r²SCAN+rVV10's value.", "zero_point_term_to_add_eV": {"r²SCAN+rVV10": 0.11}}, {"quantity": "saddle's energy from the gas", "definition": "The energy of the saddle less that of the reactants apart. It's negative where the saddle lies below the gas's level.", "eV": {"r²SCAN+rVV10": 1.78, "CCSD(T) on a cluster": 2.02, "HSE06-D3(BJ)": 1.78, "rev-vdW-DF2": 1.78, "RPBE": 1.94, "ωB97M-V on a cluster": 1.97}, "agreement": "The slab's 3 methods with dispersion agree on the sign, and span 0.00 eV, or 0% of r²SCAN+rVV10's value. RPBE, without dispersion, has the same sign as r²SCAN+rVV10.", "zero_point_term_to_add_eV": {"r²SCAN+rVV10": 0.15}}, {"quantity": "reverse barrier", "definition": "The energy of the saddle less that of the path's end.", "eV": {"r²SCAN+rVV10": 1.59, "CCSD(T) on a cluster": 1.85, "HSE06-D3(BJ)": 1.68, "rev-vdW-DF2": 1.57, "RPBE": 1.83, "ωB97M-V on a cluster": 1.81}, "agreement": "The slab's 3 methods with dispersion span 0.11 eV, or 7% of r²SCAN+rVV10's value.", "zero_point_term_to_add_eV": {"r²SCAN+rVV10": -0.1}}, {"quantity": "adsorption energy", "definition": "The energy of the path's start less that of the reactants apart. It's negative where the gas binds, before it reacts. Only places near the reacting sites were searched.", "eV": {"r²SCAN+rVV10": -0.07, "CCSD(T) on a cluster": -0.08, "HSE06-D3(BJ)": -0.08, "rev-vdW-DF2": -0.07, "RPBE": 0.03, "ωB97M-V on a cluster": -0.08}, "agreement": "The slab's 3 methods with dispersion agree on the sign, and span 0.01 eV.", "zero_point_term_to_add_eV": {"r²SCAN+rVV10": 0.04}}, {"quantity": "reaction energy", "definition": "The energy of the products apart less that of the reactants apart. It's negative where the step releases energy. The surface after was relaxed from this path's end, and may not be in its lowest form.", "eV": {"r²SCAN+rVV10": 0.8, "CCSD(T) on a cluster": 0.67, "HSE06-D3(BJ)": 0.71, "rev-vdW-DF2": 0.7, "RPBE": 0.05, "ωB97M-V on a cluster": 0.75}, "agreement": "The slab's 3 methods with dispersion agree on the sign, and span 0.10 eV, or 13% of r²SCAN+rVV10's value. RPBE, without dispersion, has the same sign as r²SCAN+rVV10.", "zero_point_term_to_add_eV": {"r²SCAN+rVV10": 0.22}}, {"quantity": "reaction energy before anything leaves", "definition": "The energy of the path's end less that of the reactants apart.", "eV": {"r²SCAN+rVV10": 0.19, "CCSD(T) on a cluster": 0.17, "HSE06-D3(BJ)": 0.1, "rev-vdW-DF2": 0.21, "RPBE": 0.11, "ωB97M-V on a cluster": 0.16}, "agreement": "The slab's 3 methods with dispersion agree on the sign, and span 0.11 eV, or 58% of r²SCAN+rVV10's value. RPBE, without dispersion, has the same sign as r²SCAN+rVV10.", "zero_point_term_to_add_eV": {"r²SCAN+rVV10": 0.25}}, {"quantity": "desorption energy of what leaves", "definition": "The energy of the products apart less that of the path's end. It includes the surface's relaxation afterwards, and no barrier to it was searched for.", "eV": {"r²SCAN+rVV10": 0.61, "CCSD(T) on a cluster": 0.51, "HSE06-D3(BJ)": 0.61, "rev-vdW-DF2": 0.49, "RPBE": -0.06, "ωB97M-V on a cluster": 0.58}, "agreement": "The slab's 3 methods with dispersion agree on the sign, and span 0.12 eV, or 20% of r²SCAN+rVV10's value. RPBE, without dispersion, has the opposite sign to r²SCAN+rVV10.", "zero_point_term_to_add_eV": {"r²SCAN+rVV10": -0.03}}], "rate_constants": {"about": "log₁₀ of rates in s⁻¹ over one saddle at one site, by harmonic transition-state theory. Each takes its method's energies, and r²SCAN+rVV10's quantum vibrations of the atoms that the zero-point terms cover, with those under 50 cm⁻¹ raised to that. The spread is that of the methods with dispersion. It isn't the whole error, since tunnelling, other paths, anharmonic motion and the other atoms' entropy are left out. None is given where a barrier is too low for the theory, or from a molecule that the method binds by under 3kT. They haven't been checked against measurements, and aren't rates of growth or etching.", "tables": [{"of": "From the gas over the saddle. It's for a free site and an ideal gas at 1 Torr, and holds while adsorbed molecules mostly desorb again. None is given where they would mostly fill the site.", "rates": [{"celsius": 25, "log10_per_second": {"r²SCAN+rVV10": -28.1, "CCSD(T) on a cluster": -32.1, "HSE06-D3(BJ)": -28.1, "rev-vdW-DF2": -28.1, "RPBE": -30.7, "ωB97M-V on a cluster": -31.3}, "spread_in_decades": 4.0}, {"celsius": 250, "log10_per_second": {"r²SCAN+rVV10": -14.6, "CCSD(T) on a cluster": -16.9, "HSE06-D3(BJ)": -14.6, "rev-vdW-DF2": -14.6, "RPBE": -16.1, "ωB97M-V on a cluster": -16.4}, "spread_in_decades": 2.3}, {"celsius": 600, "log10_per_second": {"r²SCAN+rVV10": -7.4, "CCSD(T) on a cluster": -8.8, "HSE06-D3(BJ)": -7.4, "rev-vdW-DF2": -7.4, "RPBE": -8.3, "ωB97M-V on a cluster": -8.5}, "spread_in_decades": 1.4}]}, {"of": "Backwards from the path's end over the saddle. The molecule can desorb instead, so this doesn't rank gases by how readily they react.", "rates": [{"celsius": 25, "log10_per_second": {"r²SCAN+rVV10": -13.5, "CCSD(T) on a cluster": -18.0, "HSE06-D3(BJ)": -15.0, "rev-vdW-DF2": -13.2, "RPBE": null, "ωB97M-V on a cluster": -17.3}, "spread_in_decades": 4.8}, {"celsius": 250, "log10_per_second": {"r²SCAN+rVV10": -2.7, "CCSD(T) on a cluster": -5.2, "HSE06-D3(BJ)": -3.6, "rev-vdW-DF2": -2.5, "RPBE": null, "ωB97M-V on a cluster": -4.9}, "spread_in_decades": 2.7}, {"celsius": 600, "log10_per_second": {"r²SCAN+rVV10": 3.0, "CCSD(T) on a cluster": 1.5, "HSE06-D3(BJ)": 2.5, "rev-vdW-DF2": 3.1, "RPBE": null, "ωB97M-V on a cluster": 1.7}, "spread_in_decades": 1.6}]}]}, "notes": ["The search met a form of the surface 0.13 eV below the one that it began from, and energies count from the lower. A state that doesn't share that form may be too high by about as much.", "A separate search over sites and conformers found no product of this equation alone that lies more than 0.05 eV below this path's."], "states": {"about": "All of these are r²SCAN+rVV10's, unless a key names another method. An atom's number is its place in the cell, and a bonded neighbour is any atom within about 1.3 times the sum of the covalent radii, which at a saddle can be a mere contact. Energies count from the surface before the step, with any arriving gas far away. An imaginary wavenumber is from DFT's curvature along a direction that the optimiser's model gave, so its size is roughly a lower limit. Stiff vibrations are the harmonic ones above 1300 cm⁻¹, of the atoms around the reacting bonds alone. A slab's gap and edges are those of the whole thin slab at its k-points, surface states and underside included, so they aren't the material's own. Where a molecule has no bound empty level, its LUMO is a state of its box. The dipole is the whole cell's, and is positive where its positive end is on top. Bader's charges are from VASP's smooth valence density, in basins that critic2 found, and in tests lay up to 0.23 e from those of our DFT code (about 6% of Si's, and 10% of H's). ", "in_order": [{"state": "the surface before the step", "is": "a minimum", "lengths_Å": {"Si85–N94": 1.74}, "bonded_neighbours_Å": {"Si85": "F157 1.61, F160 1.62, F158 1.64, N94 1.74, N148 2.06", "N94": "Si91 1.72, Si85 1.74, Si88 1.74"}, "bader_charges_e": {"Si85": 3.23, "N94": -2.29}, "gap_eV": {"r²SCAN+rVV10": 4.06, "HSE06-D3(BJ)": 4.61}, "band_edges_from_the_vacuum_eV": {"r²SCAN+rVV10": {"highest_filled": -4.98, "lowest_empty": -0.92}, "HSE06-D3(BJ)": {"highest_filled": -5.58, "lowest_empty": -0.98}}, "dipole_e_Å": 0.16}, {"state": "the arriving gas", "is": "a molecule of H₂", "lengths_Å": {"H162–H163": 0.74}, "stiff_vibrations_per_cm": [4388], "bonded_neighbours_Å": {"H162": "H163 0.74", "H163": "H162 0.74"}, "bader_charges_e": {"H162": 0.0, "H163": 0.0}, "homo_lumo_gap_eV": {"r²SCAN+rVV10": 10.86, "HSE06-D3(BJ)": 11.46}}, {"state": "the path's start", "is": "a minimum", "energy_eV": -0.07, "lengths_Å": {"Si85–H162": 3.53, "N94–H163": 5.29, "H162–H163": 0.75, "Si85–N94": 1.74}, "stiff_vibrations_per_cm": [4349], "bonded_neighbours_Å": {"Si85": "F157 1.61, F160 1.62, F158 1.65, N94 1.74, N148 2.06", "N94": "Si91 1.72, Si85 1.74, Si88 1.74", "H162": "H163 0.75", "H163": "H162 0.75"}, "bader_charges_e": {"Si85": 3.23, "N94": -2.29, "H162": 0.05, "H163": -0.05, "sum over the atoms from the gas": 0.0}, "gap_eV": {"r²SCAN+rVV10": 4.09, "HSE06-D3(BJ)": 4.64}, "dipole_e_Å": 0.15}, {"state": "the saddle", "is": "a saddle", "energy_eV": 1.78, "lengths_Å": {"Si85–H162": 1.72, "N94–H163": 1.41, "H162–H163": 0.96, "Si85–N94": 2.03}, "angles_deg": {"H163–H162–Si85": 77, "N94–Si85–H162": 75, "H162–H163–N94": 149, "Si85–N94–H163": 59}, "imaginary_wavenumber_per_cm": 1076, "stiff_vibrations_per_cm": [1309, 1781, 2033], "bonded_neighbours_Å": {"Si85": "F157 1.63, F158 1.64, F160 1.64, H162 1.72, H163 1.77, N148 1.94, N94 2.03", "N94": "Si91 1.72, Si88 1.75, Si85 2.03", "H162": "H163 0.96, Si85 1.72", "H163": "H162 0.96, Si85 1.77"}, "bader_charges_e": {"Si85": 3.22, "N94": -2.14, "H162": -0.45, "H163": 0.31}, "gap_eV": {"r²SCAN+rVV10": 4.2, "HSE06-D3(BJ)": 4.77}, "dipole_e_Å": -0.17}, {"state": "the path's end", "is": "a minimum", "energy_eV": 0.19, "lengths_Å": {"Si85–H162": 1.48, "N94–H163": 1.01, "H162–H163": 2.51, "Si85–N94": 3.46}, "stiff_vibrations_per_cm": [2210, 3577], "bonded_neighbours_Å": {"Si85": "H162 1.48, F157 1.61, F158 1.63, F160 1.63, N148 2.04", "N94": "H163 1.01, Si91 1.69, Si88 1.72", "H162": "Si85 1.48", "H163": "N94 1.01"}, "bader_charges_e": {"Si85": 3.13, "N94": -2.01, "H162": -0.66, "H163": 0.47}, "gap_eV": {"r²SCAN+rVV10": 4.18, "HSE06-D3(BJ)": 4.75}, "dipole_e_Å": -0.32}, {"state": "the surface after the step", "is": "a minimum", "lengths_Å": {"N94–H163": 1.01}, "stiff_vibrations_per_cm": [3598], "bonded_neighbours_Å": {"N94": "H163 1.01, Si91 1.71, Si88 1.72", "H163": "N94 1.01"}, "bader_charges_e": {"N94": -1.99, "H163": 0.44}, "gap_eV": {"r²SCAN+rVV10": 3.72, "HSE06-D3(BJ)": 4.16}, "band_edges_from_the_vacuum_eV": {"r²SCAN+rVV10": {"highest_filled": -4.27, "lowest_empty": -0.55}, "HSE06-D3(BJ)": {"highest_filled": -4.89, "lowest_empty": -0.72}}, "dipole_e_Å": 0.74}, {"state": "the leaving gas", "is": "a molecule of SiHF₃", "lengths_Å": {"Si85–H162": 1.46}, "stiff_vibrations_per_cm": [2353], "bonded_neighbours_Å": {"Si85": "H162 1.46, F160 1.57, F158 1.57, F157 1.57", "H162": "Si85 1.46"}, "bader_charges_e": {"Si85": 3.13, "H162": -0.63}, "homo_lumo_gap_eV": {"r²SCAN+rVV10": 9.83, "HSE06-D3(BJ)": 10.44}}]}, "structures": {"about": "Positions in Å of the reacting groups and the atoms that hold them, with the vacuum along +z. The minima and saddles are r²SCAN+rVV10's. The slab is periodic in its plane, so two bonded atoms may be printed a cell apart.", "the path's start": "Si85 1.72 3.57 15.06; Si88 3.98 4.02 13.10; Si91 1.18 5.15 12.97; N94 2.28 3.92 13.46; N148 0.28 4.93 14.50; F157 0.51 2.63 15.59; F158 2.87 2.45 15.41; F160 2.15 4.60 16.23; H162 1.75 0.23 16.23; H163 1.50 -0.47 16.32", "the saddle": "Si85 1.67 4.22 15.51; Si88 4.00 4.04 13.14; Si91 1.19 5.16 12.98; N94 2.32 4.01 13.60; N148 0.22 4.99 14.48; F157 0.72 4.05 16.82; F158 2.98 3.44 16.12; F160 2.22 5.74 15.78; H162 1.13 2.67 15.02; H163 1.61 2.98 14.26", "the path's end": "Si85 0.92 4.99 16.33; Si88 3.97 4.04 13.09; Si91 1.16 5.17 13.01; N94 2.27 3.93 13.33; N148 0.12 5.22 14.46; F157 -0.47 5.64 16.84; F158 1.58 4.81 17.80; F160 2.02 6.08 15.84; H162 0.98 3.56 15.99; H163 1.89 3.07 13.70"}, "run_times": ["search for the lowest product with the learned potential PET-MAD and D3(BJ), 4 runs (159 to 163 atoms): 529 to 945 s each on 16 vCPUs (AMD EPYC).", "relaxations with the learned potential PET-MAD and D3(BJ) (161 atoms): 590 s on 8 vCPUs (Intel Xeon).", "search for the step's paths with the learned potential PET-MAD and D3(BJ) (163 atoms): 9,418 s on 16 vCPUs (AMD EPYC).", "starts for a second search with the learned potential PET-MAD and D3(BJ) (163 atoms): 562 s on 8 vCPUs (Intel Xeon).", "searches for saddles and their ends with a learned potential, and not DFT (163 atoms): 69 s on one shared H100.", "single points on a second search's paths with the learned potential PET-MAD and D3(BJ) (163 atoms): 235 s on 4 vCPUs (AMD EPYC).", "first guesses at the step's saddles with the learned potential PET-MAD and D3(BJ) (163 atoms): 584 s on 16 vCPUs (Intel Xeon).", "relaxations with a learned potential, and not DFT (158 atoms): 27 s on one shared H100.", "checks of the proposed structures with the learned potential PET-MAD and D3(BJ) (163 atoms): 52 s on 8 vCPUs (AMD EPYC).", "single points of a molecule or a capped cluster in HSE06-D3(BJ), ωB97M-V, r²SCAN+rVV10, in a triple-zeta basis, in PySCF, 7 runs (2 to 17 atoms): 5 to 126 s each on 8 vCPUs (AMD EPYC, Intel Xeon).", "CCSD(T) of a molecule or a capped cluster in a triple-zeta basis, with MP2 in a quadruple-zeta one, in PySCF, 4 runs (15 to 17 atoms): 300 to 491 s each on 16 vCPUs (AMD EPYC, Intel Xeon).", "CCSD(T) of a molecule or a capped cluster in a triple-zeta basis, with MP2 in a quadruple-zeta one, in PySCF, 3 runs (2 to 12 atoms): 5 to 40 s each on 8 vCPUs (AMD EPYC, Intel Xeon)."]}